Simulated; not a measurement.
{"formula": "CaMgGe", "space_group": "Pnma", "property": "point defect", "of": {"defect": "Li on Ca's site"}, "method": {"name": "r²SCAN supercell at one k-point, searched from several starting structures in PBEsol, corrected for its size, and set against HSE06's band edges", "program": "VASP 6.6.1, with our DFT code for the band edges and the permittivity, and pydefect 0.10.1 for the correction", "known_error": "Twenty-four acceptors' levels were 0.26 eV from measured ones on average, and mostly too deep; formation energies were 0.5 eV off for Schottky and Frenkel pairs, nearly all in halides, and a like calculation of neutral oxygen vacancies was 0.8 eV off."}, "notes": ["Only the nearest neighbours are listed, so longer bonds may be left out."], "caution": "Some of these results are doubtful; see the notes after them.", "values": {"host_band_gap_eV": 0.29, "stable_charges": [0, -1], "transition_levels": [{"charges": "0/-1", "above_valence_band_eV": 0.01, "below_conduction_band_eV": 0.28, "kind": "shallow acceptor"}], "formation_energy_with_fermi_level_at_valence_band_top_eV": {"0": 0.19, "-1": 0.19}, "formation_energy_with_fermi_level_in_mid_gap_eV": 0.05, "growth_for_these_energies": {"favours_the_defect": "most", "chemical_potentials_from_elements_at_0_K_eV": {"Li": -0.46, "Ca": -1.32}, "in_equilibrium_with": ["solid Mg₂Ge from the Materials Project", "solid LiCa₂Ge₃ from the Materials Project", "solid Li₂MgGe from our own calculations"]}}, "structure": {"cell": {"a": 7.5, "b": 4.439, "c": 8.33}, "sites": [["Ca", "4c", 0.0197, 0.25, 0.1805], ["Mg", "4c", 0.1428, 0.25, 0.5634], ["Ge", "4c", 0.2691, 0.25, 0.8856]], "relaxed_in": "r²SCAN", "starting_structure": "a calculated one from the Materials Project"}, "ground_state": {"method": "r²SCAN", "program": "our DFT code", "energy_above_hull_meV_per_atom": 0, "magnetic_order": "none"}, "notes_on_the_results": {"notes": ["Charges from +1 to −1 were calculated, in a supercell of 48 atoms whose images lie 11.2 Å apart. There, at one mean-value k-point, away from Γ, VASP relaxed six defect structures with PBEsol, and then, with r²SCAN, the best at each charge that the defect held. A relaxation stops, often at its first step in the second functional, once it is predicted to gain under 4 meV more in the first or 8 meV in the second, and that gain is counted. One that runs out of steps may have up to 50 meV left. The size correction (after Kumagai and Oba) uses a static permittivity of 24 to 28 by axis, from our DFT code's perturbation theory with r²SCAN. That functional gives this crystal a direct gap of only 0.28 eV, so the permittivity is a rough one, from a coarse k-mesh that avoids the points of high symmetry.", "Aligned by the mean electrostatic potential, HSE06's valence-band top lies 0.08 eV below r²SCAN's, and its conduction-band bottom 0.02 eV above r²SCAN's, whose gap is 0.19 eV with the supercell's settings. Unless it is said below, a deep level stays put while those edges move, so its depth changes by that edge's shift.", "The level (0/−1) is shallow: no deeper state of its hole was found by a search that began in PBEsol, and a hydrogen-like model with a calculated band mass of 0.3 free-electron masses binds it by under 0.01 eV.", "At a charge of −1, it has 5 Ge at 2.96 to 3.29 Å, 6 Mg at 3.31 to 3.43 Å and 2 Ca at 3.60 Å, where Ca had 5 Ge at 3.09 to 3.22 Å, 6 Mg at 3.31 to 3.50 Å and 2 Ca at 3.75 Å.", "With the Fermi level less than 0.10 eV below the conduction-band bottom its energy is below zero, so it would form until it had pushed the Fermi level back.", "The remaining notes are on the crystal's structure and ground state.", "Learned potentials relaxed some other structures of this formula and put them higher, and DFT didn't calculate them, so one may still be lower.", "In r²SCAN, a gap as narrow as this crystal's is often half the real one, or less."]}, "run_times": {"this_property": ["Our DFT code, r²SCAN single point (12 atoms, 45 k-points): 7 s on 4 vCPUs (AMD EPYC).", "Our DFT code, HSE06 single point with band energies, 2 runs (12 atoms, 54 k-points, bands at 4 k-points): 96 s to 2.0 min each on 16 vCPUs (AMD EPYC).", "Our DFT code, r²SCAN single point with band energies (12 atoms, 72 k-points, bands at 4 k-points): 12 s on 4 vCPUs (AMD EPYC).", "Our DFT code, r²SCAN DFPT permittivity and Born charges with their ground state (12 atoms, 45 k-points): 3.3 min on 16 vCPUs (AMD EPYC).", "Our DFT code, r²SCAN DFPT Γ-point phonons with their ground state (12 atoms, 45 k-points): 9.2 min on 16 vCPUs (AMD EPYC).", "pydefect, finite-size charge corrections, 5 runs: 2 s each on 4 vCPUs (AMD EPYC), summing to 10 s.", "Its runs, timed or not, include those on the perfect crystal, and any on an element, but not those behind its hull of competing phases."]}}